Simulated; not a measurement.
{"formula": "Mg14NiCoO16", "space_group": "Pmmm", "property": "electric field gradients and quadrupole couplings", "method": {"name": "r²SCAN+U (U = 2.4 eV on Ni and 2.3 eV on Co)", "program": "our DFT code", "known_error": "In our tests on 74 crystals, none a known magnet or with a U, 83 quadrupole couplings lay typically 10% from the measured ones, but small ones can be far off, and in four salts with nearly degenerate d orbitals Fe's Mössbauer splittings were mostly 1.6 to 3 times too large."}, "notes": ["The gradients are for atoms at rest. Vzz is the tensor's principal value of largest size. A coupling is the size of eQVzz/h, for the isotope's tabulated quadrupole moment Q (Stone, IAEA, INDC(NDS)-0833, 2021). A site's number counts its element's sites in the structure's order.", "The gradient at Ni is less sure than the known error says. In our repeats of gradients over 0.3 × 10²¹ V/m² that passed our other checks, our DFT code's and VASP's sizes differed by over a quarter at 17 of 48 sites of Ni and 12 of 44 of Ir, against 4% of all others.", "The gradients are those of the magnetic state, whose order, uneven filling of the orbitals or slight distortion can give a site a gradient or an asymmetry that the structure's symmetry forbids. Where it makes a site's atoms differ, the largest is given. An NQR line leaves out the hyperfine field of that order, which would split it.", "The remaining notes are on the crystal's structure and ground state.", "In our tests on oxides, the gap in r²SCAN with a U missed measured ones by 0.5 eV on average, and was about as often too wide as too narrow.", "r²SCAN+U can choose the wrong magnetic order, or give one to a crystal that really has none."], "caution": "Some of these results are doubtful; see the notes after them.", "structure": {"cell": {"a": 4.206, "b": 8.414, "c": 8.41}, "sites": [["Mg", "1a", 0, 0, 0], ["Mg", "1e", 0, 0.5, 0], ["Mg", "2o", 0.5, 0.2499, 0], ["Mg", "2p", 0.5, 0.249, 0.5], ["Mg", "2s", 0.5, 0, 0.2513], ["Mg", "2t", 0.5, 0.5, 0.2504], ["Mg", "4u", 0, 0.2495, 0.2509], ["Ni", "1c", 0, 0, 0.5], ["Co", "1g", 0, 0.5, 0.5], ["O", "1b", 0.5, 0, 0], ["O", "1d", 0.5, 0, 0.5], ["O", "1f", 0.5, 0.5, 0], ["O", "1h", 0.5, 0.5, 0.5], ["O", "2m", 0, 0.2496, 0], ["O", "2n", 0, 0.2481, 0.5], ["O", "2q", 0, 0, 0.249], ["O", "2r", 0, 0.5, 0.2474], ["O", "4v", 0.5, 0.25, 0.2508]], "relaxed_in": "r²SCAN+U (U = 2.4 eV on Ni and 2.3 eV on Co)", "starting_structure": "a calculated one from the Materials Project"}, "values": {"sites": {"Mg1": {"Vzz_1e21_V_per_m2": 0.137, "asymmetry": 0.4, "isotope": "25Mg", "quadrupole_coupling_size_MHz": 0.659, "highest_NQR_line_MHz": 0.192}, "Mg2": {"Vzz_1e21_V_per_m2": -0.121, "asymmetry": 0.56, "isotope": "25Mg", "quadrupole_coupling_size_MHz": 0.582, "highest_NQR_line_MHz": 0.166}, "Mg3": {"Vzz_1e21_V_per_m2": 0.097, "asymmetry": 0.11, "isotope": "25Mg", "quadrupole_coupling_size_MHz": 0.467, "highest_NQR_line_MHz": 0.14}, "Mg4": {"Vzz_1e21_V_per_m2": -0.21, "asymmetry": 0.07, "isotope": "25Mg", "quadrupole_coupling_size_MHz": 1.03, "highest_NQR_line_MHz": 0.309}, "Mg5": {"Vzz_1e21_V_per_m2": -0.029, "asymmetry": 0.73, "isotope": "25Mg", "quadrupole_coupling_size_MHz": 0.141, "highest_NQR_line_MHz": 0.039}, "Mg6": {"Vzz_1e21_V_per_m2": -0.051, "asymmetry": 0.27, "isotope": "25Mg", "quadrupole_coupling_size_MHz": 0.247, "highest_NQR_line_MHz": 0.073}, "Mg7": {"Vzz_1e21_V_per_m2": 0.057, "asymmetry": 0.82, "isotope": "25Mg", "quadrupole_coupling_size_MHz": 0.276, "highest_NQR_line_MHz": 0.075}, "Ni": {"Vzz_1e21_V_per_m2": -0.84, "asymmetry": 0.28, "isotope": "61Ni", "quadrupole_coupling_size_MHz": 3.31, "highest_NQR_line_MHz": 1.68}, "Co": {"Vzz_1e21_V_per_m2": 10.8, "asymmetry": 0.12, "Vzz_axis": "at 55° to its shortest bond (to O)", "isotope": "59Co", "quadrupole_coupling_size_MHz": 110, "highest_NQR_line_MHz": 23.5}, "O1": {"Vzz_1e21_V_per_m2": 0.067, "asymmetry": 0.19, "isotope": "17O", "quadrupole_coupling_size_MHz": 0.041, "highest_NQR_line_MHz": 0.012}, "O2": {"Vzz_1e21_V_per_m2": 5.08, "asymmetry": 0.0, "isotope": "17O", "quadrupole_coupling_size_MHz": 3.15, "highest_NQR_line_MHz": 0.944}, "O3": {"Vzz_1e21_V_per_m2": 0.067, "asymmetry": 1.0, "isotope": "17O", "quadrupole_coupling_size_MHz": 0.041, "highest_NQR_line_MHz": 0.011}, "O4": {"Vzz_1e21_V_per_m2": 3.8, "asymmetry": 0.33, "isotope": "17O", "quadrupole_coupling_size_MHz": 2.35, "highest_NQR_line_MHz": 0.691}, "O5": {"Vzz_1e21_V_per_m2": -0.046, "asymmetry": 0.47, "isotope": "17O", "quadrupole_coupling_size_MHz": 0.028, "highest_NQR_line_MHz": 0.008}, "O6": {"Vzz_1e21_V_per_m2": 4.46, "asymmetry": 0.13, "isotope": "17O", "quadrupole_coupling_size_MHz": 2.76, "highest_NQR_line_MHz": 0.826}, "O7": {"Vzz_1e21_V_per_m2": 2.45, "asymmetry": 0.03, "isotope": "17O", "quadrupole_coupling_size_MHz": 1.52, "highest_NQR_line_MHz": 0.455}, "O8": {"Vzz_1e21_V_per_m2": 1.77, "asymmetry": 0.29, "isotope": "17O", "quadrupole_coupling_size_MHz": 1.1, "highest_NQR_line_MHz": 0.323}, "O9": {"Vzz_1e21_V_per_m2": 0.015, "asymmetry": 0.7, "isotope": "17O", "quadrupole_coupling_size_MHz": 0.0094, "highest_NQR_line_MHz": 0.0026}}}, "ground_state": {"method": "r²SCAN+U", "program": "our DFT code", "energy_above_hull_meV_per_atom": 0, "magnetic_order": "antiferromagnetic"}, "notes_on_the_results": {"notes": ["By Löwdin's projections, Co's d orbitals hold 7.29 electrons, and dxy + dx²−y² − (dxz + dyz)/2 − dz² is +0.41, with z along the axis of Vzz. These counts move charge from anions to cations, so they compare only between sites with like neighbours, and to about 0.03 electron. A positive imbalance makes Vzz more positive, but uneven p orbitals, which aren't counted, often outweigh it.", "Where the asymmetry is near 1, Vzz's sign and axis say little.", "The remaining notes are on the crystal's structure and ground state.", "The electrons with a U may settle in several states, and this is the lowest that a search found in this cell."]}, "run_times": {"this_property": ["Our DFT code, r²SCAN+U single point with electric field gradients (64 atoms, 90 k-points, spin-polarised): 2.0 min on 16 vCPUs (AMD EPYC).", "Our DFT code, r²SCAN+U single point (64 atoms, 90 k-points, spin-polarised): 3.7 min on 16 vCPUs (AMD EPYC).", "Together these used 92 vCPU-minutes."]}}